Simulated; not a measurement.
{"series": "A molecule breaks one of a surface atom's bonds (the etchant: HCl; the proton's relay: none; the surface: Si(100)-(2×1), with one Cl on each dimer atom; the site: 1; the atom's end groups: Cl; the atom's bonds to the solid: 3; the strain, in %: -2; the kind of bond: one to the solid)", "what_changes": "the bond", "about": "These values are gathered from the members' own records, and the series may have further members that aren't given here. A pair of members is compared in the methods that have both. The methods disagree on it if two put it in opposite orders, each by more than any stated margin, and it's otherwise too close to tell if one is within that margin. Signs are counted likewise. A percentage is null where the mean size is within the margin. Agreement between methods doesn't show that they're right.", "quantities": [{"quantity": "the barrier from the lowest earlier minimum on the surface to the saddle, in eV", "methods_and_checks": [{"for": ["to *Si (a back bond)"], "about": "Plane-wave PAW DFT on slabs in VASP 6.6.1, with no zero-point terms. A learned potential proposed the structures, r²SCAN+rVV10 converged them, and any other method is a single point on those. Where 17 saddles from the same search were set against experiments, mostly for small molecules on silicon and metals, r²SCAN+rVV10's energy from the gas was off by 0.38 eV on average (70% of their mean size), and too low in 16. Against seven measured activation energies of eliminations from silanes, halodisilanes and germanes in the gas, r²SCAN+rVV10 with zero-point terms was off by 0.18 eV on average (8%), and missed our mark on the changes between like reactions (0.28 eV off, or about 100% of their mean size). On those molecules ωB97M-V (7%) and CCSD(T) (5%) met our marks. The highest step of one atom's removal didn't predict the measured activation energies of eight whole etches of Si and SiO₂, and missed our mark. Three of those, all by halogens or their atoms, had a stage for which no path to a stable product was found, and the other five were off by 0.8 eV on average (about 80%). These checks, and any counts of repeated searches, are from calculations in our DFT code, another code. The quickest 26 of 28 steps that were searched afresh in both codes had the same sort of outcome, though in one a search found only a part of the path. Their r²SCAN+rVV10 barriers and other energies differed by a mean 0.018 eV (under 2%), and by at most 0.05 eV but for two reaction energies (0.13 and 0.28 eV), whose searches probably found different products. The other 2 weren't compared. RPBE has no dispersion term, so can put a state that dispersion binds, as it does a large adsorbed molecule, far too high. The methods' agreement is therefore also counted without it."}, {"for": ["to *SiCl (a dimer bond)"], "about": "Plane-wave PAW DFT on slabs in VASP 6.6.1, with no zero-point terms. A learned potential proposed the structures, r²SCAN+rVV10 converged them, and any other method is a single point on those. Where 17 saddles from the same search were set against experiments, mostly for small molecules on silicon and metals, r²SCAN+rVV10's energy from the gas was off by 0.38 eV on average (70% of their mean size), and too low in 16. Against seven measured activation energies of eliminations from silanes, halodisilanes and germanes in the gas, r²SCAN+rVV10 with zero-point terms was off by 0.18 eV on average (8%), and missed our mark on the changes between like reactions (0.28 eV off, or about 100% of their mean size). On those molecules ωB97M-V (7%) and CCSD(T) (5%) met our marks. The highest step of one atom's removal didn't predict the measured activation energies of eight whole etches of Si and SiO₂, and missed our mark. Three of those, all by halogens or their atoms, had a stage for which no path to a stable product was found, and the other five were off by 0.8 eV on average (about 80%). These checks, and any counts of repeated searches, are from calculations in our DFT code, another code. The quickest 26 of 28 steps that were searched afresh in both codes had the same sort of outcome, though in one a search found only a part of the path. Their r²SCAN+rVV10 barriers and other energies differed by a mean 0.018 eV (under 2%), and by at most 0.05 eV but for two reaction energies (0.13 and 0.28 eV), whose searches probably found different products. The other 2 weren't compared. RPBE has no dispersion term, so can put a state that dispersion binds, as it does a large adsorbed molecule, far too high. The methods' agreement is therefore also counted without it. A value “on a cluster” is a hybrid's on the slab, corrected to the named method on a cluster that is cut from it, and so isn't independent of that hybrid's."}], "members": [{"member": "to *Si (a back bond)", "note": "Its own record lists a doubt. The path's start lies 0.57 eV above the adsorbed complex. No path up to it was converged, so a higher saddle may lie there. At its highest saddle the H enters the bond while the Cl goes to a third atom. The acid then adds across the bond the other way round, and the H and the Cl change places. ", "r²SCAN+rVV10": 1.68, "HSE06-D3(BJ)": 1.77, "rev-vdW-DF2": 1.51, "RPBE": 2.23}, {"member": "to *SiCl (a dimer bond)", "r²SCAN+rVV10": 1.8, "HSE06-D3(BJ)": 1.96, "rev-vdW-DF2": 1.67, "RPBE": 2.43, "ωB97M-V on a cluster": 2.06}], "agreement": {"margin": 0.03, "all methods but RPBE and ωB97M-V on a cluster": {"on_each_member's_sign": {"agree": 2, "disagree": 0}, "on_each_pair's_order": {"agree": 1, "disagree": 0}}, "all methods": {"on_each_member's_sign": {"agree": 2, "disagree": 0}, "on_each_pair's_order": {"agree": 1, "disagree": 0}}, "HSE06-D3(BJ) against r²SCAN+rVV10": {"on_each_member's_sign": {"agree": 2, "disagree": 0}, "on_each_pair's_order": {"agree": 1, "disagree": 0}, "mean_difference": 0.125, "mean_absolute_difference_as_percent_of_the_mean_size": 7.2, "mean_absolute_difference_in_changes_between_members_as_percent_of_their_mean_size": 58.3}, "rev-vdW-DF2 against r²SCAN+rVV10": {"on_each_member's_sign": {"agree": 2, "disagree": 0}, "on_each_pair's_order": {"agree": 1, "disagree": 0}, "mean_difference": -0.15, "mean_absolute_difference_as_percent_of_the_mean_size": 8.6, "mean_absolute_difference_in_changes_between_members_as_percent_of_their_mean_size": 33.3}, "RPBE against r²SCAN+rVV10": {"on_each_member's_sign": {"agree": 2, "disagree": 0}, "on_each_pair's_order": {"agree": 1, "disagree": 0}, "mean_difference": 0.59, "mean_absolute_difference_as_percent_of_the_mean_size": 33.9, "mean_absolute_difference_in_changes_between_members_as_percent_of_their_mean_size": 66.7}}}, {"quantity": "the largest rise on the whole way from the reactants to the products, any desorption included, in eV", "methods_and_checks": [{"for": ["to *Si (a back bond)"], "about": "Plane-wave PAW DFT on slabs in VASP 6.6.1, with no zero-point terms. A learned potential proposed the structures, r²SCAN+rVV10 converged them, and any other method is a single point on those. Where 17 saddles from the same search were set against experiments, mostly for small molecules on silicon and metals, r²SCAN+rVV10's energy from the gas was off by 0.38 eV on average (70% of their mean size), and too low in 16. Against seven measured activation energies of eliminations from silanes, halodisilanes and germanes in the gas, r²SCAN+rVV10 with zero-point terms was off by 0.18 eV on average (8%), and missed our mark on the changes between like reactions (0.28 eV off, or about 100% of their mean size). On those molecules ωB97M-V (7%) and CCSD(T) (5%) met our marks. The highest step of one atom's removal didn't predict the measured activation energies of eight whole etches of Si and SiO₂, and missed our mark. Three of those, all by halogens or their atoms, had a stage for which no path to a stable product was found, and the other five were off by 0.8 eV on average (about 80%). These checks, and any counts of repeated searches, are from calculations in our DFT code, another code. The quickest 26 of 28 steps that were searched afresh in both codes had the same sort of outcome, though in one a search found only a part of the path. Their r²SCAN+rVV10 barriers and other energies differed by a mean 0.018 eV (under 2%), and by at most 0.05 eV but for two reaction energies (0.13 and 0.28 eV), whose searches probably found different products. The other 2 weren't compared. RPBE has no dispersion term, so can put a state that dispersion binds, as it does a large adsorbed molecule, far too high. The methods' agreement is therefore also counted without it."}, {"for": ["to *SiCl (a dimer bond)"], "about": "Plane-wave PAW DFT on slabs in VASP 6.6.1, with no zero-point terms. A learned potential proposed the structures, r²SCAN+rVV10 converged them, and any other method is a single point on those. Where 17 saddles from the same search were set against experiments, mostly for small molecules on silicon and metals, r²SCAN+rVV10's energy from the gas was off by 0.38 eV on average (70% of their mean size), and too low in 16. Against seven measured activation energies of eliminations from silanes, halodisilanes and germanes in the gas, r²SCAN+rVV10 with zero-point terms was off by 0.18 eV on average (8%), and missed our mark on the changes between like reactions (0.28 eV off, or about 100% of their mean size). On those molecules ωB97M-V (7%) and CCSD(T) (5%) met our marks. The highest step of one atom's removal didn't predict the measured activation energies of eight whole etches of Si and SiO₂, and missed our mark. Three of those, all by halogens or their atoms, had a stage for which no path to a stable product was found, and the other five were off by 0.8 eV on average (about 80%). These checks, and any counts of repeated searches, are from calculations in our DFT code, another code. The quickest 26 of 28 steps that were searched afresh in both codes had the same sort of outcome, though in one a search found only a part of the path. Their r²SCAN+rVV10 barriers and other energies differed by a mean 0.018 eV (under 2%), and by at most 0.05 eV but for two reaction energies (0.13 and 0.28 eV), whose searches probably found different products. The other 2 weren't compared. RPBE has no dispersion term, so can put a state that dispersion binds, as it does a large adsorbed molecule, far too high. The methods' agreement is therefore also counted without it. A value “on a cluster” is a hybrid's on the slab, corrected to the named method on a cluster that is cut from it, and so isn't independent of that hybrid's."}], "members": [{"member": "to *Si (a back bond)", "note": "Its own record lists a doubt. At its highest saddle the H enters the bond while the Cl goes to a third atom. The acid then adds across the bond the other way round, and the H and the Cl change places. ", "r²SCAN+rVV10": 1.68, "HSE06-D3(BJ)": 1.77, "rev-vdW-DF2": 1.51, "RPBE": 2.29}, {"member": "to *SiCl (a dimer bond)", "r²SCAN+rVV10": 1.8, "HSE06-D3(BJ)": 1.96, "rev-vdW-DF2": 1.67, "RPBE": 2.47, "ωB97M-V on a cluster": 2.06}], "agreement": {"margin": 0.03, "all methods but RPBE and ωB97M-V on a cluster": {"on_each_member's_sign": {"agree": 2, "disagree": 0}, "on_each_pair's_order": {"agree": 1, "disagree": 0}}, "all methods": {"on_each_member's_sign": {"agree": 2, "disagree": 0}, "on_each_pair's_order": {"agree": 1, "disagree": 0}}, "HSE06-D3(BJ) against r²SCAN+rVV10": {"on_each_member's_sign": {"agree": 2, "disagree": 0}, "on_each_pair's_order": {"agree": 1, "disagree": 0}, "mean_difference": 0.125, "mean_absolute_difference_as_percent_of_the_mean_size": 7.2, "mean_absolute_difference_in_changes_between_members_as_percent_of_their_mean_size": 58.3}, "rev-vdW-DF2 against r²SCAN+rVV10": {"on_each_member's_sign": {"agree": 2, "disagree": 0}, "on_each_pair's_order": {"agree": 1, "disagree": 0}, "mean_difference": -0.15, "mean_absolute_difference_as_percent_of_the_mean_size": 8.6, "mean_absolute_difference_in_changes_between_members_as_percent_of_their_mean_size": 33.3}, "RPBE against r²SCAN+rVV10": {"on_each_member's_sign": {"agree": 2, "disagree": 0}, "on_each_pair's_order": {"agree": 1, "disagree": 0}, "mean_difference": 0.64, "mean_absolute_difference_as_percent_of_the_mean_size": 36.8, "mean_absolute_difference_in_changes_between_members_as_percent_of_their_mean_size": 50.0}}}, {"quantity": "the saddle's energy from the gas, in eV", "methods_and_checks": [{"for": ["to *Si (a back bond)"], "about": "Plane-wave PAW DFT on slabs in VASP 6.6.1, with no zero-point terms. A learned potential proposed the structures, r²SCAN+rVV10 converged them, and any other method is a single point on those. Where 17 saddles from the same search were set against experiments, mostly for small molecules on silicon and metals, r²SCAN+rVV10's energy from the gas was off by 0.38 eV on average (70% of their mean size), and too low in 16. Against seven measured activation energies of eliminations from silanes, halodisilanes and germanes in the gas, r²SCAN+rVV10 with zero-point terms was off by 0.18 eV on average (8%), and missed our mark on the changes between like reactions (0.28 eV off, or about 100% of their mean size). On those molecules ωB97M-V (7%) and CCSD(T) (5%) met our marks. The highest step of one atom's removal didn't predict the measured activation energies of eight whole etches of Si and SiO₂, and missed our mark. Three of those, all by halogens or their atoms, had a stage for which no path to a stable product was found, and the other five were off by 0.8 eV on average (about 80%). These checks, and any counts of repeated searches, are from calculations in our DFT code, another code. The quickest 26 of 28 steps that were searched afresh in both codes had the same sort of outcome, though in one a search found only a part of the path. Their r²SCAN+rVV10 barriers and other energies differed by a mean 0.018 eV (under 2%), and by at most 0.05 eV but for two reaction energies (0.13 and 0.28 eV), whose searches probably found different products. The other 2 weren't compared. RPBE has no dispersion term, so can put a state that dispersion binds, as it does a large adsorbed molecule, far too high. The methods' agreement is therefore also counted without it."}, {"for": ["to *SiCl (a dimer bond)"], "about": "Plane-wave PAW DFT on slabs in VASP 6.6.1, with no zero-point terms. A learned potential proposed the structures, r²SCAN+rVV10 converged them, and any other method is a single point on those. Where 17 saddles from the same search were set against experiments, mostly for small molecules on silicon and metals, r²SCAN+rVV10's energy from the gas was off by 0.38 eV on average (70% of their mean size), and too low in 16. Against seven measured activation energies of eliminations from silanes, halodisilanes and germanes in the gas, r²SCAN+rVV10 with zero-point terms was off by 0.18 eV on average (8%), and missed our mark on the changes between like reactions (0.28 eV off, or about 100% of their mean size). On those molecules ωB97M-V (7%) and CCSD(T) (5%) met our marks. The highest step of one atom's removal didn't predict the measured activation energies of eight whole etches of Si and SiO₂, and missed our mark. Three of those, all by halogens or their atoms, had a stage for which no path to a stable product was found, and the other five were off by 0.8 eV on average (about 80%). These checks, and any counts of repeated searches, are from calculations in our DFT code, another code. The quickest 26 of 28 steps that were searched afresh in both codes had the same sort of outcome, though in one a search found only a part of the path. Their r²SCAN+rVV10 barriers and other energies differed by a mean 0.018 eV (under 2%), and by at most 0.05 eV but for two reaction energies (0.13 and 0.28 eV), whose searches probably found different products. The other 2 weren't compared. RPBE has no dispersion term, so can put a state that dispersion binds, as it does a large adsorbed molecule, far too high. The methods' agreement is therefore also counted without it. A value “on a cluster” is a hybrid's on the slab, corrected to the named method on a cluster that is cut from it, and so isn't independent of that hybrid's."}], "members": [{"member": "to *Si (a back bond)", "note": "Its own record lists a doubt. At its highest saddle the H enters the bond while the Cl goes to a third atom. The acid then adds across the bond the other way round, and the H and the Cl change places. ", "r²SCAN+rVV10": 1.51, "HSE06-D3(BJ)": 1.61, "rev-vdW-DF2": 1.36, "RPBE": 2.29}, {"member": "to *SiCl (a dimer bond)", "r²SCAN+rVV10": 1.63, "HSE06-D3(BJ)": 1.78, "rev-vdW-DF2": 1.51, "RPBE": 2.47, "ωB97M-V on a cluster": 1.91}], "agreement": {"margin": 0.03, "all methods but RPBE and ωB97M-V on a cluster": {"on_each_member's_sign": {"agree": 2, "disagree": 0}, "on_each_pair's_order": {"agree": 1, "disagree": 0}}, "all methods": {"on_each_member's_sign": {"agree": 2, "disagree": 0}, "on_each_pair's_order": {"agree": 1, "disagree": 0}}, "HSE06-D3(BJ) against r²SCAN+rVV10": {"on_each_member's_sign": {"agree": 2, "disagree": 0}, "on_each_pair's_order": {"agree": 1, "disagree": 0}, "mean_difference": 0.125, "mean_absolute_difference_as_percent_of_the_mean_size": 8.0, "mean_absolute_difference_in_changes_between_members_as_percent_of_their_mean_size": 41.7}, "rev-vdW-DF2 against r²SCAN+rVV10": {"on_each_member's_sign": {"agree": 2, "disagree": 0}, "on_each_pair's_order": {"agree": 1, "disagree": 0}, "mean_difference": -0.135, "mean_absolute_difference_as_percent_of_the_mean_size": 8.6, "mean_absolute_difference_in_changes_between_members_as_percent_of_their_mean_size": 25.0}, "RPBE against r²SCAN+rVV10": {"on_each_member's_sign": {"agree": 2, "disagree": 0}, "on_each_pair's_order": {"agree": 1, "disagree": 0}, "mean_difference": 0.81, "mean_absolute_difference_as_percent_of_the_mean_size": 51.6, "mean_absolute_difference_in_changes_between_members_as_percent_of_their_mean_size": 50.0}}}, {"quantity": "the adsorption energy, in eV", "methods_and_checks": [{"for": ["to *Si (a back bond)"], "about": "Plane-wave PAW DFT on slabs in VASP 6.6.1, with no zero-point terms. A learned potential proposed the structures, r²SCAN+rVV10 converged them, and any other method is a single point on those. Where 17 saddles from the same search were set against experiments, mostly for small molecules on silicon and metals, r²SCAN+rVV10's energy from the gas was off by 0.38 eV on average (70% of their mean size), and too low in 16. Against seven measured activation energies of eliminations from silanes, halodisilanes and germanes in the gas, r²SCAN+rVV10 with zero-point terms was off by 0.18 eV on average (8%), and missed our mark on the changes between like reactions (0.28 eV off, or about 100% of their mean size). On those molecules ωB97M-V (7%) and CCSD(T) (5%) met our marks. The highest step of one atom's removal didn't predict the measured activation energies of eight whole etches of Si and SiO₂, and missed our mark. Three of those, all by halogens or their atoms, had a stage for which no path to a stable product was found, and the other five were off by 0.8 eV on average (about 80%). These checks, and any counts of repeated searches, are from calculations in our DFT code, another code. The quickest 26 of 28 steps that were searched afresh in both codes had the same sort of outcome, though in one a search found only a part of the path. Their r²SCAN+rVV10 barriers and other energies differed by a mean 0.018 eV (under 2%), and by at most 0.05 eV but for two reaction energies (0.13 and 0.28 eV), whose searches probably found different products. The other 2 weren't compared. RPBE has no dispersion term, so can put a state that dispersion binds, as it does a large adsorbed molecule, far too high. The methods' agreement is therefore also counted without it."}, {"for": ["to *SiCl (a dimer bond)"], "about": "Plane-wave PAW DFT on slabs in VASP 6.6.1, with no zero-point terms. A learned potential proposed the structures, r²SCAN+rVV10 converged them, and any other method is a single point on those. Where 17 saddles from the same search were set against experiments, mostly for small molecules on silicon and metals, r²SCAN+rVV10's energy from the gas was off by 0.38 eV on average (70% of their mean size), and too low in 16. Against seven measured activation energies of eliminations from silanes, halodisilanes and germanes in the gas, r²SCAN+rVV10 with zero-point terms was off by 0.18 eV on average (8%), and missed our mark on the changes between like reactions (0.28 eV off, or about 100% of their mean size). On those molecules ωB97M-V (7%) and CCSD(T) (5%) met our marks. The highest step of one atom's removal didn't predict the measured activation energies of eight whole etches of Si and SiO₂, and missed our mark. Three of those, all by halogens or their atoms, had a stage for which no path to a stable product was found, and the other five were off by 0.8 eV on average (about 80%). These checks, and any counts of repeated searches, are from calculations in our DFT code, another code. The quickest 26 of 28 steps that were searched afresh in both codes had the same sort of outcome, though in one a search found only a part of the path. Their r²SCAN+rVV10 barriers and other energies differed by a mean 0.018 eV (under 2%), and by at most 0.05 eV but for two reaction energies (0.13 and 0.28 eV), whose searches probably found different products. The other 2 weren't compared. RPBE has no dispersion term, so can put a state that dispersion binds, as it does a large adsorbed molecule, far too high. The methods' agreement is therefore also counted without it. A value “on a cluster” is a hybrid's on the slab, corrected to the named method on a cluster that is cut from it, and so isn't independent of that hybrid's."}], "members": [{"member": "to *Si (a back bond)", "note": "Its own record lists a doubt.", "r²SCAN+rVV10": -0.17, "HSE06-D3(BJ)": -0.16, "rev-vdW-DF2": -0.15, "RPBE": 0.06}, {"member": "to *SiCl (a dimer bond)", "r²SCAN+rVV10": -0.16, "HSE06-D3(BJ)": -0.17, "rev-vdW-DF2": -0.15, "RPBE": 0.04, "ωB97M-V on a cluster": -0.16}], "agreement": {"margin": 0.03, "all methods but RPBE and ωB97M-V on a cluster": {"on_each_member's_sign": {"agree": 2, "disagree": 0}, "on_each_pair's_order": {"agree": 0, "disagree": 0, "too_close_to_tell": 1}}, "all methods": {"on_each_member's_sign": {"agree": 0, "disagree": 2}, "on_each_pair's_order": {"agree": 0, "disagree": 0, "too_close_to_tell": 1}}, "HSE06-D3(BJ) against r²SCAN+rVV10": {"on_each_member's_sign": {"agree": 2, "disagree": 0}, "on_each_pair's_order": {"agree": 0, "disagree": 0, "too_close_to_tell": 1}, "mean_difference": 0.0, "mean_absolute_difference_as_percent_of_the_mean_size": 6.1, "mean_absolute_difference_in_changes_between_members_as_percent_of_their_mean_size": null}, "rev-vdW-DF2 against r²SCAN+rVV10": {"on_each_member's_sign": {"agree": 2, "disagree": 0}, "on_each_pair's_order": {"agree": 0, "disagree": 0, "too_close_to_tell": 1}, "mean_difference": 0.015, "mean_absolute_difference_as_percent_of_the_mean_size": 9.1, "mean_absolute_difference_in_changes_between_members_as_percent_of_their_mean_size": null}, "RPBE against r²SCAN+rVV10": {"on_each_member's_sign": {"agree": 0, "disagree": 2}, "on_each_pair's_order": {"agree": 0, "disagree": 0, "too_close_to_tell": 1}, "mean_difference": 0.215, "mean_absolute_difference_as_percent_of_the_mean_size": 130.3, "mean_absolute_difference_in_changes_between_members_as_percent_of_their_mean_size": null}}}, {"quantity": "the reaction energy, in eV", "methods_and_checks": [{"for": ["to *Si (a back bond)"], "about": "Plane-wave PAW DFT on slabs in VASP 6.6.1, with no zero-point terms. A learned potential proposed the structures, r²SCAN+rVV10 converged them, and any other method is a single point on those. Where 17 saddles from the same search were set against experiments, mostly for small molecules on silicon and metals, r²SCAN+rVV10's energy from the gas was off by 0.38 eV on average (70% of their mean size), and too low in 16. Against seven measured activation energies of eliminations from silanes, halodisilanes and germanes in the gas, r²SCAN+rVV10 with zero-point terms was off by 0.18 eV on average (8%), and missed our mark on the changes between like reactions (0.28 eV off, or about 100% of their mean size). On those molecules ωB97M-V (7%) and CCSD(T) (5%) met our marks. The highest step of one atom's removal didn't predict the measured activation energies of eight whole etches of Si and SiO₂, and missed our mark. Three of those, all by halogens or their atoms, had a stage for which no path to a stable product was found, and the other five were off by 0.8 eV on average (about 80%). These checks, and any counts of repeated searches, are from calculations in our DFT code, another code. The quickest 26 of 28 steps that were searched afresh in both codes had the same sort of outcome, though in one a search found only a part of the path. Their r²SCAN+rVV10 barriers and other energies differed by a mean 0.018 eV (under 2%), and by at most 0.05 eV but for two reaction energies (0.13 and 0.28 eV), whose searches probably found different products. The other 2 weren't compared. RPBE has no dispersion term, so can put a state that dispersion binds, as it does a large adsorbed molecule, far too high. The methods' agreement is therefore also counted without it."}, {"for": ["to *SiCl (a dimer bond)"], "about": "Plane-wave PAW DFT on slabs in VASP 6.6.1, with no zero-point terms. A learned potential proposed the structures, r²SCAN+rVV10 converged them, and any other method is a single point on those. Where 17 saddles from the same search were set against experiments, mostly for small molecules on silicon and metals, r²SCAN+rVV10's energy from the gas was off by 0.38 eV on average (70% of their mean size), and too low in 16. Against seven measured activation energies of eliminations from silanes, halodisilanes and germanes in the gas, r²SCAN+rVV10 with zero-point terms was off by 0.18 eV on average (8%), and missed our mark on the changes between like reactions (0.28 eV off, or about 100% of their mean size). On those molecules ωB97M-V (7%) and CCSD(T) (5%) met our marks. The highest step of one atom's removal didn't predict the measured activation energies of eight whole etches of Si and SiO₂, and missed our mark. Three of those, all by halogens or their atoms, had a stage for which no path to a stable product was found, and the other five were off by 0.8 eV on average (about 80%). These checks, and any counts of repeated searches, are from calculations in our DFT code, another code. The quickest 26 of 28 steps that were searched afresh in both codes had the same sort of outcome, though in one a search found only a part of the path. Their r²SCAN+rVV10 barriers and other energies differed by a mean 0.018 eV (under 2%), and by at most 0.05 eV but for two reaction energies (0.13 and 0.28 eV), whose searches probably found different products. The other 2 weren't compared. RPBE has no dispersion term, so can put a state that dispersion binds, as it does a large adsorbed molecule, far too high. The methods' agreement is therefore also counted without it. A value “on a cluster” is a hybrid's on the slab, corrected to the named method on a cluster that is cut from it, and so isn't independent of that hybrid's."}], "members": [{"member": "to *Si (a back bond)", "note": "Its own record lists a doubt.", "r²SCAN+rVV10": 0.27, "HSE06-D3(BJ)": 0.35, "rev-vdW-DF2": 0.27, "RPBE": 1.13}, {"member": "to *SiCl (a dimer bond)", "note": "It's to the lowest product found. The path's own is +0.16 eV in r²SCAN+rVV10. ", "r²SCAN+rVV10": -0.11, "HSE06-D3(BJ)": -0.1, "rev-vdW-DF2": -0.07, "RPBE": 0.94}], "agreement": {"margin": 0.03, "all methods but RPBE": {"on_each_member's_sign": {"agree": 2, "disagree": 0}, "on_each_pair's_order": {"agree": 1, "disagree": 0}}, "all methods": {"on_each_member's_sign": {"agree": 1, "disagree": 1}, "on_each_pair's_order": {"agree": 1, "disagree": 0}}, "HSE06-D3(BJ) against r²SCAN+rVV10": {"on_each_member's_sign": {"agree": 2, "disagree": 0}, "on_each_pair's_order": {"agree": 1, "disagree": 0}, "mean_difference": 0.045, "mean_absolute_difference_as_percent_of_the_mean_size": 23.7, "mean_absolute_difference_in_changes_between_members_as_percent_of_their_mean_size": 18.4}, "rev-vdW-DF2 against r²SCAN+rVV10": {"on_each_member's_sign": {"agree": 2, "disagree": 0}, "on_each_pair's_order": {"agree": 1, "disagree": 0}, "mean_difference": 0.02, "mean_absolute_difference_as_percent_of_the_mean_size": 10.5, "mean_absolute_difference_in_changes_between_members_as_percent_of_their_mean_size": 10.5}, "RPBE against r²SCAN+rVV10": {"on_each_member's_sign": {"agree": 1, "disagree": 1}, "on_each_pair's_order": {"agree": 1, "disagree": 0}, "mean_difference": 0.955, "mean_absolute_difference_as_percent_of_the_mean_size": 502.6, "mean_absolute_difference_in_changes_between_members_as_percent_of_their_mean_size": 50.0}}}]}